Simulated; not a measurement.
{"material": "rutile TiO₂, as a (111) film at −3% biaxial strain", "wanted": "its permittivity, soft modes and gap, as a capacitor's dielectric", "series": ["rutile TiO₂, as a (hkl) film at −3% biaxial strain: the film's plane changes", "rutile TiO₂, as a (111) film under biaxial strain: the strain changes"], "method": "Plane-wave PAW DFT in VASP 6.6.1 (a patched build, r10), at 0 K and without spin, in a neutral periodic cell, Ti₈O₁₆. It has a cutoff of 600 eV, mostly the GW potentials, a correction for Pulay stress, and 16 k-points, moved a quarter of a step off Γ. The learned potential PET-MAD searched for distortions from 33 shaken starts, and PBEsol relaxed its lowest minimum. As that was polar, PBEsol also relaxed three starts with rutile's vibration at (½, ½, ¼) in place of the polar shift, of which none ended clearly lower. Since a modulated form came close, r²SCAN+rVV10 and the LDA relaxed it too, and it ended no more than 0.2 meV per formula unit lower. Each functional relaxed the atoms and the lattice itself, and went on downhill wherever a vibration at Γ was unstable, alone or with a strain, whose stiffness was taken from the learned potential. So only distortions with this cell's period were tried. The film is a bulk cell with no surfaces, which can stretch and shear out of its plane. Its strain is counted from the stress-free cell's lattice in the same functional, made tetragonal at its own volume, and is positive in tension. Force constants are by central differences: along all 69 directions in PBEsol, and along the soft and polar ones (15 in r²SCAN+rVV10 and 17 in the LDA) in the others, with PBEsol's between the rest. Optical permittivities and Born charges are by perturbation theory, which VASP doesn't have for meta-GGAs. So each permittivity that is labelled r²SCAN+rVV10 has that functional's structure and forces, but PBEsol's optical part and Born charges on that structure. For fields of 1 MV/cm, the atoms are relaxed at fixed strain under the field's forces on their zero-field Born charges, with the symmetry that the field leaves. Gaps are on a finer mesh through Γ. A hybrid's is for the r²SCAN+rVV10 structure, as PBEsol's gap there plus the hybrid's change from it on a coarse mesh. The dielectric-dependent hybrid is PBE0 with its share of exact exchange set to 1 over PBEsol's mean optical permittivity there.", "definitions": "Permittivities are relative and at fixed strain, for one domain with classical ions at 0 K, and have no part from moving walls, hopping defects or carriers. a, b and c are the conventional axes of the ideal rutile structure, as this cell deforms them. Where it shears them, values along a, b and c are along the three perpendicular directions that lie nearest to them. A mean is a third of the trace. A numerical range is for every force constant being 0.1 eV/Å² stiffer or softer, and a permittivity is given as over a value where a direction that carries a dipole is too flat to resolve. The permittivity between two fields is the change in electric displacement over the change in field, each applied to the relaxed cell. An axis's soft mode is the lowest transverse vibration that gives at least a tenth of the ions' permittivity along it, or else the one that gives most. Where several give about a tenth, a slight change in the forces can change which that is. Even with no strain, a film's plane can split equal vibrations, and so their share. A negative frequency is an imaginary one. A polar distortion is one that allows a polarisation which the ions on their ideal sites wouldn't, and may be only a dopant's off-centring. Shifts are from the nearest ideal sites, less the anions' mean shift. Their polarisation has no part from the electrons, and includes that of the atoms that move around a dopant or vacancy, which isn't ferroelectricity. Space groups hold within 0.012 Å, and coordinations are Hoppe's effective ones. A cell's framework is the bonds of the cations on Ti's sites, up to 1.3 times each one's mean length. The cell counts as its phase while it keeps most of the ideal framework's bonds, gains few others, and keeps roughly its shape, so it may be tilted, distorted, or rebuilt around a dopant.", "known_errors": ["Against measurements, where the first method is judged by marks that were set beforehand. In these checks alone, a cell with any polar distortion counts as having a 1/ε of 0, since none of the measured crystals is ferroelectric.", "1/ε of rutile, anatase, SnO₂ and GeO₂ at room temperature, in r²SCAN+rVV10, PBEsol and the LDA: 7 values are off by a mean 27%, 31% and 21%, or with signs −23%, −31% and −19% (mark 20%). That misses.", "1/ε of rutile, titanates and BaZrO₃ under 50 K, in r²SCAN+rVV10, PBEsol and the LDA: 6 values are off by a mean 32%, 49% and 31%, or with signs −27%, −49% and −2.7% (mark 20%). That misses.", "1/ε between undoped oxides or their axes, in r²SCAN+rVV10, PBEsol and the LDA: 20 changes are off by 23%, 24% and 26% of their mean size (mark 50%); the sign is right in 20, 20 and 20 of 20 (mark 80%). That passes. Scored again afterwards, with each polar cell's own permittivity: 20 changes are off by 24%, 26% and 26% of their mean size; the sign is right in 20, 19 and 20 of 20.", "Anatase's soft mode under strain, with no measurement on strained rutile, in r²SCAN+rVV10, PBEsol and the LDA: 3 changes are off by 113%, 121% and 62% of their mean size (mark 50%); the sign is right in 3, 3 and 3 of 3 (mark 100%). That misses.", "SrTiO₃'s permittivity between ±1 MV/cm at room temperature, from a fit that is probably extrapolated, and which of two directions in rutile a field lowers more, in r²SCAN+rVV10, PBEsol and the LDA: 1 value is off by 39%, 54% and 17%, or with signs 39%, 54% and 17% (mark 30%); the sign is right in 1, 1 and 1 of 1 (mark 100%). That misses.", "Undoped oxides' soft modes at room temperature, in r²SCAN+rVV10, PBEsol and the LDA: 11 values are off by a mean 17%, 27% and 15%, or with signs −14%, −27% and −9% (mark 15%). That misses.", "Lattice constants from rutile to RuO₂, IrO₂ and SnO₂, in r²SCAN+rVV10, PBEsol and the LDA: 6 changes are off by 10%, 17% and 16% of their mean size (mark 20%); the sign is right in 6, 6 and 6 of 6 (mark 100%). That passes.", "Undoped oxides' lattice constants at room temperature, in r²SCAN+rVV10, PBEsol and the LDA: 12 values are off by a mean 0.2%, 0.3% and 1.2%, or with signs −0.2%, −0.3% and −1.2% (mark 0.5%). That passes.", "Undoped oxides' optical permittivity, which for the first method is PBEsol's on its structure, in r²SCAN+rVV10, PBEsol and the LDA: 7 values are off by a mean 15%, 16% and 15%, or with signs 15%, 16% and 15% (mark 10%). That misses.", "Undoped oxides' gaps, mostly optical ones, in HSE06, the dielectric-dependent hybrid, r²SCAN+rVV10, PBEsol and the LDA: 18 values are off by a mean 8%, 6%, 29%, 42% and 40%, or with signs −2.6%, 3.0%, −29%, −42% and −40% (mark 10%); 11 changes are off by 38%, 20%, 38%, 48% and 43% of their mean size (mark 50%); the sign is right in 10, 11, 10, 9 and 10 of 11 (mark 80%). That passes.", "Undoped rutile TiO₂ is much too soft here. Its permittivity in r²SCAN+rVV10 is about 270 along a and 440 along c, against a measured 90 and 167 at room temperature, and 115 and 251 at 4 K (Samara and Peercy). So it probably turns polar too readily with strain or dopants. In PBEsol even the stress-free crystal distorts, by its vibration at (½, ½, ¼), which the real one doesn't.", "A ferroelectric cell's permittivity is that of one frozen domain. So a dopant or strain that makes it more polar can lower it here, and yet raise it at room temperature, by bringing the Curie point nearer. No such permittivity has a check against measurements.", "A finer k-mesh moved a soft mode's force constant by up to 0.1 eV/Å² in rutile, anatase and SrTiO₃, which is about 3% of a permittivity of 100, and 30% of one of 1,000. Equivalent axes can differ by as much. Four cases were repeated whole on finer meshes, which moved their gaps by under 1%.", "In the first 63 repeats in Quantum ESPRESSO, with other potentials, PBEsol's 1/ε differed by a median 3%. Soft crystals differed more: KTaO₃'s permittivity was about 330 here and 2,500 there, and BaO's 109 and 75.", "The learned potential slightly favours polar forms. Of the first 135 cells that were searched again from another seed, two ended lower, by 1 and 4 meV per formula unit. "], "doubts": ["Some of these results are doubtful; see the notes after them."], "static_permittivity_normal_to_the_film": {"r²SCAN+rVV10": 550, "PBEsol": 150, "LDA": 1100}, "static_permittivity_along_a_b_c": {"r²SCAN+rVV10": [256, 256, 281], "PBEsol": [112, 112, 151], "LDA": [463, 463, 454]}, "mean_static_permittivity": {"r²SCAN+rVV10": 264, "PBEsol": 125, "LDA": 460}, "principal_static_permittivities": {"r²SCAN+rVV10": [84.4, 140, 570], "PBEsol": [89.4, 132, 153], "LDA": [81.2, 137, 1160]}, "optical_permittivity_along_a_b_c": {"PBEsol on the r²SCAN+rVV10 structure": [7.54, 7.54, 8.64], "PBEsol": [7.39, 7.39, 8.51], "LDA": [7.6, 7.6, 8.7]}, "normal to the film": {"static_permittivity's_numerical_range": {"r²SCAN+rVV10": [466, 680], "PBEsol": [145, 156], "LDA": [780, 1960]}, "permittivity_between_fields_of_±1_MV_per_cm": {"r²SCAN+rVV10": 306, "PBEsol": 370, "LDA": 288}, "polarisation_gained_in_each_field_uC_per_cm2": {"r²SCAN+rVV10": [16.37, 37.58], "PBEsol": [10.01, 55.37], "LDA": [18.56, 32.23]}, "energy_stored_in_each_field_J_per_cm3": {"r²SCAN+rVV10": [6.42, 6.28], "PBEsol": [4.57, 4.95], "LDA": [6.62, 6.79]}}, "soft_mode_along_a_b_c_per_cm": {"r²SCAN+rVV10": [62, 62, 62], "PBEsol": [149, 149, 181], "LDA": [42, 42, 42]}, "its_share_of_the_ions'_permittivity": {"r²SCAN+rVV10": [0.61, 0.61, 0.59], "PBEsol": [0.57, 0.57, 0.92], "LDA": [0.8, 0.8, 0.75]}, "the_cell's_lowest_and_highest_optical_vibration_per_cm": {"PBEsol": [52, 849]}, "gap_eV": {"r²SCAN+rVV10": 2.25, "PBEsol": 1.94, "LDA": 1.84, "HSE06": 3.46, "dielectric-dependent hybrid": 3.05}, "dielectric-dependent_hybrid's_share_of_exact_exchange": 0.127, "space_group": {"r²SCAN+rVV10": "Cm, with a polar distortion", "PBEsol": "Cm, with a polar distortion", "LDA": "Cm, with a polar distortion"}, "a_b_c_A": {"r²SCAN+rVV10": [4.486, 4.486, 2.963], "PBEsol": [4.499, 4.499, 2.954], "LDA": [4.455, 4.455, 2.933]}, "angles_deg": {"r²SCAN+rVV10": [88.0, 88.0, 89.0], "PBEsol": [87.9, 87.9, 88.9], "LDA": [87.9, 87.9, 89.0]}, "volume_per_formula_unit_A3": {"r²SCAN+rVV10": 29.78, "PBEsol": 29.85, "LDA": 29.06}, "mean_polar_shift_of_Ti_along_a_b_c_A": {"r²SCAN+rVV10": [0.019, 0.019, 0.016], "PBEsol": [0.041, 0.041, 0.035], "LDA": [0.013, 0.013, 0.009]}, "polarisation_of_the_ions'_shifts_by_formal_charges_uC_per_cm2": {"r²SCAN+rVV10": 6.8, "PBEsol": 14.7, "LDA": 4.4}, "as_a_film": {"normal_along_a_b_c": [0.48, 0.48, 0.74], "mean_stress_in_the_plane_GPa": {"r²SCAN+rVV10": -15.0, "PBEsol": -13.6, "LDA": -15.0}, "energy_over_the_stress-free_cell_meV_per_formula_unit": {"r²SCAN+rVV10": 83.0, "PBEsol": 76.0, "LDA": 80.6}}, "what_explains_them_in_r²SCAN+rVV10": {"by_element": {"Ti": {"mean_bond_A": 1.931, "shortest_bond_A": 1.91, "coordination": 6.0, "largest_shift_A": 0.04, "mean_PBEsol_born_charge_along_a_b_c_e": [6.46, 6.46, 7.49]}, "O": {"largest_shift_A": 0.03, "mean_PBEsol_born_charge_along_a_b_c_e": [-3.23, -3.23, -3.74]}}, "framework's_bonds": {"ideal": 48, "lost": 0, "new": 0}, "valence_edge": {"over_the_mean_potential_at_the_oxygen_cores_eV": 122.87, "elements'_shares": {"O": 0.99}}, "conduction_edge": {"over_the_mean_potential_at_the_oxygen_cores_eV": 125.12, "elements'_shares": {"Ti": 0.96}}}, "changes": {"from": "rutile TiO₂, as a (111) film at 0% biaxial strain", "1000 over the static permittivity normal to the film": {"r²SCAN+rVV10": -1.0, "PBEsol": 5.0, "LDA": -2.8, "methods_agree_on_the_sign": "no"}, "1000 over the mean static permittivity": {"r²SCAN+rVV10": 0.7, "PBEsol": 5.9, "LDA": -1.9, "methods_agree_on_the_sign": "no"}, "the permittivity between fields of ±1 MV/cm normal to the film": {"r²SCAN+rVV10": 52.0, "PBEsol": 35.0, "LDA": 68.0, "methods_agree_on_the_sign": "yes"}, "the gap, in eV": {"r²SCAN+rVV10": 0.04, "PBEsol": 0.07, "LDA": 0.0, "HSE06": 0.06, "dielectric-dependent hybrid": 0.05, "methods_agree_on_the_sign": "too close to tell"}}, "r²SCAN+rVV10_structure": {"cell_A": [[4.524, 4.524, 0.2], [4.446, -4.446, 0.0], [-4.563, -0.116, -6.025]], "fractional_positions": {"Ti": "0.3756 0.8729 0.7457; 0.1256 0.6229 0.2457; 0.8756 0.3729 0.7457; 0.2534 0.2505 0.5009; 0.6256 0.1229 0.2457; 0.0034 0.0005 0.0009; 0.7534 0.7505 0.5009; 0.5034 0.5005 0.0009", "O": "0.3738 0.1793 0.7511; 0.3738 0.5718 0.7511; 0.0497 0.7478 0.4956; 0.4487 0.7528 0.5057; 0.1238 0.3218 0.2511; 0.1238 0.9293 0.2511; 0.1987 0.5028 0.0057; 0.8738 0.0718 0.7511; 0.8738 0.6793 0.7511; 0.5497 0.2478 0.4956; 0.9487 0.2528 0.5057; 0.6238 0.4293 0.2511; 0.2997 0.9978 0.9956; 0.6987 0.0028 0.0057; 0.6238 0.8218 0.2511; 0.7997 0.4978 0.9956"}}, "notes_on_the_results": {"doubts": ["In the LDA a vibration that carries a dipole is so soft that the static permittivity normal to the film is uncertain by more than 20%.", "The functionals differ more than twofold on the static permittivity normal to the film.", "The functionals differ more than twofold on the polarisation of its ions' shifts, so their static permittivities are for different states.", "In r²SCAN+rVV10, PBEsol and the LDA a field of 1 MV/cm seems to switch the cell to another polarisation or form, which may even lie slightly lower, so the permittivity between the fields includes that jump, and may not be reversible.", "In r²SCAN+rVV10, PBEsol and the LDA the cell is polar, so its permittivity may be a frozen ferroelectric's, and far from that at room temperature."]}, "run_times": ["a search with the learned potential PET-MAD, 2 runs (24 atoms): 63 to 82 s each on 16 vCPUs (AMD EPYC).", "PBEsol relaxation in VASP, 9 runs (24 atoms): 168 to 1,157 s each on 16 vCPUs (AMD EPYC, Intel Xeon).", "PBEsol forces on displaced atoms in VASP, 11 runs (24 atoms): 512 to 1,051 s each on 16 vCPUs (AMD EPYC, Intel Xeon).", "r²SCAN+rVV10 relaxation in VASP, 5 runs (24 atoms): 761 to 2,318 s each on 16 vCPUs (AMD EPYC, Intel Xeon).", "PBEsol permittivity and Born charges by perturbation theory in VASP, 3 runs (24 atoms): 1,019 to 1,226 s each on 16 vCPUs (AMD EPYC).", "r²SCAN+rVV10 forces on displaced atoms in VASP, 8 runs (24 atoms): 443 to 995 s each on 16 vCPUs (AMD EPYC, Intel Xeon).", "r²SCAN+rVV10 relaxation under constant forces in VASP, 5 runs (24 atoms): 866 to 2,146 s each on 16 vCPUs (AMD EPYC, Intel Xeon).", "r²SCAN+rVV10 levels on a fine mesh in VASP (24 atoms): 375 s on 16 vCPUs (Intel Xeon).", "PBEsol relaxation under constant forces in VASP, 2 runs (24 atoms): 468 to 519 s each on 16 vCPUs (AMD EPYC, Intel Xeon).", "PBEsol levels on a fine mesh in VASP, 3 runs (24 atoms): 212 to 295 s each on 16 vCPUs (AMD EPYC).", "LDA relaxation in VASP, 3 runs (24 atoms): 420 to 877 s each on 16 vCPUs (AMD EPYC).", "LDA forces on displaced atoms in VASP, 3 runs (24 atoms): 286 to 747 s each on 16 vCPUs (AMD EPYC, Intel Xeon).", "LDA permittivity and Born charges by perturbation theory in VASP (24 atoms): 692 s on 16 vCPUs (AMD EPYC).", "LDA relaxation under constant forces in VASP, 2 runs (24 atoms): 323 to 463 s each on 16 vCPUs (AMD EPYC).", "LDA levels on a fine mesh in VASP (24 atoms): 135 s on 16 vCPUs (Intel Xeon).", "HSE06 single point in VASP, 2 runs (24 atoms): 567 to 667 s each on 32 vCPUs (AMD EPYC).", "dielectric-dependent hybrid single point in VASP (24 atoms): 610 s on 32 vCPUs (AMD EPYC)."]}